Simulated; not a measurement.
{"formula": "TiAu", "space_group": "P4/nmm", "property": "the formation energy and the cohesive energy", "method": {"name": "the RPA on formation and cohesion, starting from the crystal as relaxed in r²SCAN", "program": "VASP 6.6.1", "as_run": ["VASP calculated the energy by the RPA, with exact exchange, on r²SCAN's orbitals, for the structure that r²SCAN relaxed, and moved no atom."], "by_quantity": ["formation energy: RPA; from hcp Ti", "cohesive energy: RPA"], "in_general": "Exact exchange plus correlation in the random-phase approximation (RPA), on r²SCAN's orbitals, for the relaxed crystal, its elements and most free atoms, without vibrations. It takes metals and magnets. In our tests it missed 41 measured formation enthalpies by 0.05 eV per atom on average, and r²SCAN by 0.07. Twelve light insulators' cohesive energies were 0.1 to 0.4 eV per atom below the measurements in Goldzak et al. (2022). VASP gives the exchange and correlation energies. In a second check, our DFT code repeats them for the crystal and most elements, but no free atom. Our own scripts combine and extrapolate runs with several cutoffs, k-meshes, boxes and frozen cores.", "caveats": ["The error is judged from the changes with the k-mesh and from tests against a second program. The cohesive energy's error also has an allowance for the free atoms, which is largest, and partly a guess, for an open d shell. Both errors leave out the RPA's own error.", "The RPA's orbitals, r²SCAN's and not PBEsol's, were chosen here partly because they matched measured energies and volumes slightly better, in tests that may have included this crystal."]}, "notes": ["VASP calculated the energy by the RPA, with exact exchange, on r²SCAN's orbitals, for the structure that r²SCAN relaxed, and moved no atom.", "The error is judged from the changes with the k-mesh and from tests against a second program. The cohesive energy's error also has an allowance for the free atoms, which is largest, and partly a guess, for an open d shell. Both errors leave out the RPA's own error. Between two forms of one formula the elements cancel, which usually leaves an error of 0.01 to 0.025 eV per atom. The calculations went as far as 100 k-points for TiAu, with reduced cutoffs on the finest mesh."], "values": {"formation_energy_by_the_RPA_in_eV_per_atom": "-0.44 (from hcp Ti)", "cohesive_energy_by_the_RPA_in_eV_per_atom": 4.38}, "structure": {"origin_choice": 2, "cell": {"a": 3.326, "c": 6.085}, "sites": [["Ti", "2c", 0.25, 0.25, 0.136], ["Au", "2c", 0.25, 0.25, 0.6395]], "relaxed_in": "r²SCAN", "starting_structure": "a calculated one from the Materials Project"}, "notes_on_the_results": {"notes": ["Formation energy by the RPA: −0.44 ± 0.03 eV per atom, from hcp Ti (space group P6_3/mmc) and fcc Au (space group Fm-3m), whose energies were found beforehand. Solid Ti and Au are as r²SCAN+rVV10 relaxed them.", "r²SCAN itself gives a formation energy of −0.471 eV per atom, from ω-Ti (space group P6/mmm, lower in r²SCAN than its usual form). From the RPA's forms of the elements it would give about −0.48.", "Cohesive energy by the RPA: 4.38 ± 0.31 eV per atom, from free atoms, without zero-point motion. For comparison, it gives 4.6 ± 0.6 for hcp Ti and 3.29 for fcc Au, in eV per atom.", "r²SCAN itself gives a cohesive energy of 4.52 eV per atom."], "on_the_method": {"uncertainty_of_the_calculation": {"formation energy": "0.03 eV per atom", "cohesive energy": "0.31 eV per atom"}}}, "run_times": {"this_calculation": ["Choice of k-meshes: 1 s on 4 vCPUs (Intel Xeon).", "VASP, r²SCAN ground state (4 atoms, 3,888 k-points): 2.8 min on 16 vCPUs (AMD EPYC).", "VASP, RPA@r²SCAN total energy with its ground state (4 atoms, 18 k-points, 460 eV cutoff, all bands, 307 eV response cutoff): 8.0 min on 32 vCPUs (Intel Xeon).", "VASP, RPA@r²SCAN total energy at reduced cutoffs with its ground state, 2 runs (4 atoms, 380 eV cutoff, bands to 213 eV, 145 eV response cutoff): 83 s (18 k-points) and 7.6 min (48 k-points) on 16 vCPUs (AMD EPYC).", "VASP, RPA@r²SCAN total energy at reduced cutoffs with its ground state (4 atoms, 100 k-points, 380 eV cutoff, bands to 213 eV, 145 eV response cutoff): 10 min on 32 vCPUs (AMD EPYC).", "Together these used 13 vCPU-hours."]}}